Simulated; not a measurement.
{"formula": "Gd4GaSbS9", "space_group": "Aea2", "property": "relaxed structure and ground state", "method": {"name": "r²SCAN", "program": "dft", "spin_orbit_shift_from": {"band gap": "r²SCAN+SOC", "formation energy": "r²SCAN+SOC"}, "in_general": "The crystal is relaxed with density functional theory in a plane-wave PAW code, using r²SCAN, a meta-GGA functional, with spin. DFT starts from a learned potential's guess (PET-MAD or PET-OMat) where that lies near the starting structure, and from the starting structure too where the guess goes far. A few collinear magnetic orders are tried wherever a moment survives, and the relaxation keeps the starting symmetry unless such an order lowers it. All this is at 0 K, for perfectly ordered crystals, without zero-point energy, spin–orbit coupling, a Hubbard U or long-range dispersion forces."}, "caution": "Some of these results are doubtful; see the notes after them.", "structure": {"cell": {"a": 13.603, "b": 13.979, "c": 14.227}, "sites": [["Gd", "8b", 0.0995, 0.1719, 0], ["Gd", "8b", 0.1041, 0.1102, 0.4509], ["Gd", "8b", 0.185, 0.1661, 0.718], ["Gd", "8b", 0.1878, 0.3906, 0.4909], ["Ga", "8b", 0.0909, 0.3951, 0.227], ["Sb", "8b", 0.1141, 0.4213, 0.7633], ["S", "4a", 0, 0, 0.0069], ["S", "4a", 0, 0, 0.6359], ["S", "8b", 0.011, 0.1925, 0.8198], ["S", "8b", 0.0697, 0.2536, 0.5747], ["S", "8b", 0.0812, 0.0936, 0.2543], ["S", "8b", 0.0997, 0.4097, 0.935], ["S", "8b", 0.1882, 0.3019, 0.1324], ["S", "8b", 0.1977, 0.4865, 0.3143], ["S", "8b", 0.2451, 0.2326, 0.3861], ["S", "8b", 0.247, 0.0581, 0.0702]], "relaxed_in": "r²SCAN", "starting_structure": "a measured one from the Crystallography Open Database", "before_relaxation": {"space_group": "Aea2", "cell": {"a": 13.573, "b": 13.896, "c": 14.098}, "sites": [["Gd", "8b", 0.101, 0.172, 0], ["Gd", "8b", 0.1039, 0.1115, 0.4466], ["Gd", "8b", 0.1817, 0.1657, 0.7164], ["Gd", "8b", 0.1859, 0.3907, 0.4893], ["Ga", "8b", 0.0923, 0.3948, 0.2267], ["Sb", "8b", 0.1127, 0.4204, 0.7597], ["S", "4a", 0, 0, 0.0077], ["S", "4a", 0, 0, 0.6365], ["S", "8b", 0.0072, 0.1948, 0.8212], ["S", "8b", 0.0677, 0.253, 0.5746], ["S", "8b", 0.0815, 0.0936, 0.2481], ["S", "8b", 0.0994, 0.41, 0.9325], ["S", "8b", 0.19, 0.3021, 0.1313], ["S", "8b", 0.1973, 0.4885, 0.314], ["S", "8b", 0.2459, 0.2342, 0.3832], ["S", "8b", 0.249, 0.0572, 0.0691]]}}, "values": {"volume_Å3_per_atom": 22.54, "density_g_per_cm3": 5.45, "formation_energy_eV_per_atom": -1.778, "cohesive_energy_eV_per_atom": 4.98, "band_gap_eV": 2.48, "least_direct_gap_eV": 2.54, "formation_energy_with_spin_orbit_eV_per_atom": -1.776, "band_gap_with_spin_orbit_eV": 2.44, "magnetic_order": "antiferromagnetic", "net_spin_moment_μB_per_formula_unit": 0.0, "largest_atomic_spin_moment_μB": 6.97}, "measured": ["Measured at an unlisted temperature: a = 13.573 Å, b = 13.896 Å and c = 14.098 Å (Chen et al., Journal of the American Chemical Society, 2011; COD 4105841). The relaxed volume is 1.7% larger. In the measured cell, the relaxed fractional coordinates put every atom within 0.08 Å of its measured place."], "notes_on_the_results": {"notes": ["Relaxed Gd₄GaSbS₉: space group Aea2, 60 atoms in the primitive cell, 22.54 Å³ per atom, 5.45 g/cm³", "Neighbours: Gd1 has 7 S (6 at 2.74 to 2.88 and 1 at 3.45 Å) [1 more S at 3.79 Å]. Gd2 has 7 S (6 at 2.71 to 2.82 and 1 at 3.36 Å) [2 more S at 3.68 to 3.75 Å]. Gd3 has 8 S (6 at 2.74 to 2.87 and 2 at 3.38 to 3.62 Å). Gd4 has 7 S at 2.72 to 3.01 Å [1 more S at 3.82 Å]. Ga has 4 S at 2.27 to 2.31 Å [GaS₄ tetrahedron, angles 106 to 113°]. Sb has 4 S at 2.45 to 2.81 Å [SbS₄, all to one side, with angles of 81 to 161°]. S1 has 4 Gd (2 at 2.76 and 2 at 2.99 Å). S2 has 2 Ga at 2.31 Å (112° apart) and 4 Gd (2 at 3.36 and 2 at 3.62 Å). S3 has 1 Ga at 2.27 Å and 2 Gd at 2.80 and 2.85 Å. S4 and S9 have 4 Gd at 2.71 to 2.85 Å. S5 has 2 Sb at 2.45 and 2.67 Å and 2 Gd at 2.82 and 3.38 Å. S6 has 1 Sb at 2.46 Å and 4 Gd (3 at 2.80 to 3.01 and 1 at 3.45 Å). S7 has 1 Ga at 2.29 Å and 3 Gd (1 at 2.84, 1 at 2.88 and 1 at 2.91 Å). S8 has 1 Ga at 2.30 Å, 1 Sb at 2.81 Å and 2 Gd at 2.85 and 2.87 Å. S10 has 4 Gd (1 at 2.72, 1 at 2.74 and 2 at 2.75 Å). The shortest Gd–Sb distance is 3.75 Å, Sb–Sb 3.80 Å, Ga–Ga 3.83 Å and Gd–Ga 3.85 Å.", "Formation energy: −1.778 eV per atom, from ferromagnetic hcp Gd (space group P6_3/mmc), α-Ga (space group Cmce), rhombohedral Sb (space group R-3m) and orthorhombic S₈ (space group Fddd).", "Magnetism: undecided, since the lowest states are too close to rank with confidence. One has a net moment of 3.5 μB per formula unit, and the results here are for another, which is antiferromagnetic, with no net moment. Spins are opposed in all of the Gd1–Gd4 pairs at 4.01 Å and in all of the Gd2–Gd3 pairs at 4.03 Å. The pairs that S bridges at over 140° are Gd–S–Gd at 5.28 to 6.85 Å (142 to 176°), all opposed; and Gd–S–Gd at 5.47 Å (146°) and 6.69 Å (147°), all parallel. The moments within atomic spheres, whose radii are about 0.4 of each atom's shortest bond and so grow with it, are Gd1 ±6.97, Gd2 ±6.96, Gd3 ±6.97, Gd4 ±6.97 μB.", "This is the lowest state found from 70 collinear starts. On the structure relaxed from parallel spins, rougher runs with fewer k-points give the states these energies in meV per Gd, by the share of pairs that are opposed: all of Gd1–Gd4 at 4.01 Å, all of Gd2–Gd3 at 4.03 Å, none of Gd1–Gd4 at 4.11 Å, all of Gd1–Gd3 at 4.18 Å, none of Gd3–Gd4 at 5.28 Å, all at 5.32 Å and all of Gd1–Gd3 at 5.45 Å, −2.0; this order (all of Gd1–Gd4 at 4.01 Å, all of Gd2–Gd3 at 4.03 Å, none of Gd1–Gd4 at 4.11 Å, none of Gd1–Gd3 at 4.18 Å, all of Gd3–Gd4 at 5.28 Å, all at 5.32 Å and all of Gd1–Gd3 at 5.45 Å), −2.0; none of Gd1–Gd4 at 4.01 Å, all of Gd2–Gd3 at 4.03 Å, all of Gd1–Gd4 at 4.11 Å, none of Gd1–Gd3 at 4.18 Å, all of Gd3–Gd4 at 5.28 Å, all at 5.32 Å and all of Gd1–Gd3 at 5.45 Å, −2.0; parallel, 0. With the full k-points, and relaxed only where that promised a gain, this state lies 2.0 meV per Gd below parallel spins. Relaxing this order promised next to no gain, so its structure is the one to which the parallel start relaxed. The order that is lowest in the list has no final run to set against this one, so the pattern of the opposed spins is in doubt. The list leaves out further states, from −2.0 up.", "Band gap (r²SCAN): 2.48 eV, indirect, from a point near k = (0.36, 0.02, 0) to the zone-boundary point k = (0, 0, 1). The least direct gap is 2.54 eV, at the zone-boundary point k = (0, 0, 1). Here k is in the reciprocal axes of the conventional cell.", "Band gap in r²SCAN, with spin–orbit coupling: 2.44 eV, against 2.48 eV without it.", "Spin moments in μB with the coupling (and without it, on the same k-mesh), given without their signs, and started from the ground state's own along c: Gd 6.94 (6.97). Orbital moments aren't counted.", "In r²SCAN the coupling raises the formation energy by 0.002 eV per atom, to −1.776."], "on_the_method": {"caveats": ["Relaxing this order promised next to no gain, so its structure is the one to which the parallel start relaxed. The order that is lowest in the list has no final run to set against this one, so the pattern of the opposed spins is in doubt."]}}, "run_times": {"this_calculation": ["The learned potential PET-OMat, first guess at the structure, which DFT may not use (60 atoms): 10 s on 4 vCPUs (Intel Xeon).", "r²SCAN single point, 76 runs (spin-polarised): from 13 s (60 atoms, 4 k-points, light settings) to 3.8 min (60 atoms, 32 k-points) on 16 vCPUs, summing to 46 min.", "r²SCAN relaxation (60 atoms, 8 k-points, spin-polarised, 7 steps): 1.9 min on 16 vCPUs (AMD EPYC).", "r²SCAN single point with band energies, 3 runs (60 atoms, 32 k-points, spin-polarised): from 3.6 min (bands at 33 k-points) to 9.1 min (bands at 42 k-points) on 16 vCPUs, summing to 17 min.", "r²SCAN+SOC single point with band energies (60 atoms, 4 k-points, bands at 13 k-points): 83 min on 16 vCPUs (AMD EPYC).", "Together these used 39 vCPU-hours."]}}